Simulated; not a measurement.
{"step": "CH3C(C)CCCH3* → 2 CH3CC*", "face": "Ru(10-11)", "about": "Part of a network of reactions for the thermal atomic layer deposition of Ru on itself. The slab was cut from the crystal at rev-vdW-DF2's lattice (a = 2.711, c = 4.276 Å), and is 6.5 Å thick, with its lowest 50% of atoms held. In rev-vdW-DF2 its surface energy is 10% above that of the lowest face that was tried, (0001). In rev-vdW-DF2's tests of this slab with Cl, CO and an adatom, a finer k-mesh than the energies' moved an energy of adsorption by up to 0.02 eV (1.0%), a wider cell (where the site was the same) by 0.008 eV (0.4%), and more held layers by 0.09 eV (4.8%), where the percentages are of those energies' mean size.", "method": "Plane-wave PAW DFT in our DFT code. rev-vdW-DF2 made the structures and vibrations, from starts that learned potentials proposed, and r²SCAN+rVV10, optB88-vdW and RPBE are single points on those structures. optB88-vdW is close kin to rev-vdW-DF2, so their agreement shows little, and RPBE has no dispersion, so it binds large fragments too weakly. A star marks what is adsorbed. Each fragment is alone in its cell on a clean face, where a film that grows is crowded and rough. Energies are electronic, with no zero-point energy unless they say so. The slab is Ru56, with its lowest 28 atoms held, in a cell of 0.93 nm² by 22.5 Å, with a dipole correction. Its k-mesh is 2×2 shifted for structures and 3×3 for energies, which are extrapolated from a Gaussian smearing of 0.2 eV. Each energy had a search for lower electronic states. rev-vdW-DF2's also tested for a magnet, and the other methods have spin only where it found one. Wavenumbers are with the slab held still, so by the reduced mass the stretch of a bond to one of its atoms is too low, by up to about half where that atom is much the lighter. Reactants and products are each at their lowest found, and apart, from runs that aren't among those timed here. Atoms count as bonded within 1.22 times the sum of their covalent radii plus 0.1 Å, and hollows of different stacking aren't told apart.", "search": "The learned potential PET-MAD began 18 scans and 40 guesses with the bonds half made, and refined the lowest, which it also tried at 24 other places. Another learned potential climbed from 32 copies of the lowest tops. DFT tried 1 of the lowest paths, and a lower one may exist. Moves between sites and conformers are taken to be faster than the step. One calculator jumped between all these structures, which is the likely cause of any warning on its trajectory's energy.", "known_errors": ["Against 15 barriers of small molecules on Ru, Rh, Ir and NiAl, derived from measurements (three are those of functionals that match molecular beams, one of them RPBE), the mean absolute error was 0.41 eV (46% of the mean size) in rev-vdW-DF2, 0.50 (55%) in r²SCAN+rVV10, 0.35 (39%) in optB88-vdW and 0.16 (18%) in RPBE. On average rev-vdW-DF2 put the 7 from the gas 0.56 eV (77%) too low, the 5 splittings on the surface 0.29 eV (31%) too low and the 3 recombinations 0.28 eV (22%) too high. In rev-vdW-DF2, 29 differences between them of over 0.2 eV (0.87 on average) were 58% off, and 86% had the right sign. So rev-vdW-DF2 missed our pass mark (0.2 eV and 25%, with differences under 50% off and 85% right in sign). RPBE met it. Trends between faces are barely tested. No measured case had a halogen, a precursor or a large ligand, or was on Mo or a silicide.", "A random 162 steps were searched again on PET-MAD alone, about three times as hard and from another seed. In rev-vdW-DF2 its top was over 0.1 eV lower (about 14% of a typical barrier) in 24, and that much higher in 11. Only 10 of the lower ones were converged saddles that lead to the products, and those were at most 0.5 eV lower.", "As a test of the program alone, VASP made r²SCAN+rVV10 single points on the same structures for 1099 steps of smaller fragments without spin. Its barriers differed from our DFT code's by a mean 0.004 eV (0.6% of their mean size), and by at most 0.03."], "outcome": "The top is a saddle that was converged on DFT's forces, with a negative curvature along its mode. DFT relaxations from its two sides gave the structures before and after it. Those could stop at 0.05 eV/Å, so either may be a shelf and no true minimum.", "top_above_the_reactants_eV": {"rev-vdW-DF2": 0.82, "r²SCAN+rVV10": 0.81, "optB88-vdW": 0.87, "RPBE": 0.84, "range": "0.06 eV, 7% of their mean size (0.06 eV without RPBE)"}, "reaction_energy_eV": {"rev-vdW-DF2": -0.38, "r²SCAN+rVV10": -0.48, "optB88-vdW": -0.37, "RPBE": -0.47, "range": "0.11 eV, 26% of their mean size (0.11 eV without RPBE)", "signs": "agree"}, "rates": {"about": "By transition-state theory, at kT/h over the highest in free energy of the top and the two sides, with no tunnelling, diffusion or count of equivalent paths. Where two fragments meet, a constant is per site, and is to be multiplied by both coverages. The adsorbate's atoms vibrate harmonically on a rigid slab, with imaginary modes and those under 50 cm⁻¹ raised to that, which understates the entropy of what is loosely bound.", "°C": [200, 300, 400], "forward": {"rev-vdW-DF2_zero_point_change_to_the_top_eV": -0.07, "rev-vdW-DF2_prefactor_over_the_top_at_300_°C_per_s": "1.8e+13", "log10_rate_constant_per_s": {"rev-vdW-DF2": [5.2, 6.7, 7.7], "r²SCAN+rVV10": [5.3, 6.8, 7.8], "optB88-vdW": [4.7, 6.3, 7.4], "RPBE": [5.0, 6.5, 7.6], "range": [0.6, 0.5, 0.4], "range_without_RPBE": [0.6, 0.5, 0.4]}}, "backward": {"rev-vdW-DF2_zero_point_change_to_the_top_eV": 0.0, "rev-vdW-DF2_prefactor_over_the_top_at_300_°C_per_s": "4.6e+12", "log10_rate_constant_per_s": {"rev-vdW-DF2": [-0.1, 2.2, 3.7], "r²SCAN+rVV10": [-1.0, 1.4, 3.1], "optB88-vdW": [-0.4, 1.9, 3.5], "RPBE": [-1.2, 1.2, 2.9], "range": [1.1, 1.0, 0.8], "range_without_RPBE": [0.9, 0.8, 0.6]}}}, "in_rev-vdW-DF2": {"apart": {"CH3C(C)CCCH3*": "C to 4 Ru; C to 1 Ru; C to 2 Ru (×2)", "CH3CC*": "C to 4 Ru; C to 2 Ru"}, "along_the_path": {"before": {"eV_against_the_top_on_the_structures_mesh": -0.84, "parting_C2–C7_Å": 1.45, "bonded": "C to 4 Ru; C to 1 Ru; C to 2 Ru (×2)"}, "top": {"eV_against_the_top_on_the_structures_mesh": 0.0, "parting_C2–C7_Å": 2.07, "bonded": "C to 4 Ru (×2); C to 2 Ru (×2)"}, "after": {"eV_against_the_top_on_the_structures_mesh": -0.64, "parting_C2–C7_Å": 3.04, "bonded": "C to 4 Ru (×2); C to 2 Ru (×2)"}}, "at_the_top": {"bonds_to_the_slab_Å": {"C1–Ru(s)": [2.03, 2.08, 2.21, 2.31], "C2–Ru(s)": [2.15, 2.35], "C7–Ru(s)": [2.07, 2.17, 2.17, 2.21], "C8–Ru(s)": [2.08, 2.15]}, "own_bonds_Å": {"C1–C2": 1.36, "C2–C3": 1.49, "C7–C8": 1.38, "C8–C9": 1.49}, "bader_charge_e": -1.12, "bader_charges_e": {"C1": -0.49, "C2": -0.2, "C3": 0.07, "C7": -0.46, "C8": -0.26, "C9": 0.06}, "work_function_eV": {"clean": 5.2, "with_it": 4.27}, "d_band_centre_of_the_bonded_atoms_when_clean_eV": -1.38, "largest_move_of_a_slab_atom_Å": 0.17, "wavenumbers_cm-1": "159i 105 114 129 139 175 206 261 286 300 318 339 370 387 463 517 886 917 963 964 1020 1023 1337 1342 1403 1410 1422 1424 1442 1461 2913 2936 2968 2989 3005 3051", "structure_Å": "C1 0.00 0.00 0.92; C2 0.36 1.06 1.70; C3 0.55 1.25 3.16; H4 1.08 2.17 3.39; H5 1.14 0.40 3.55; H6 -0.42 1.25 3.69; C7 0.01 2.95 0.94; C8 0.17 4.18 1.55; C9 0.26 4.78 2.90; H10 -0.57 4.42 3.55; H11 1.22 4.51 3.38; H12 0.21 5.87 2.85; Ru(s) 1.29 1.59 -0.16; Ru(s) 1.29 -1.14 -0.26; Ru(s) -1.33 1.59 0.16; Ru(s) -1.39 -1.19 0.04; Ru(s) 1.25 4.35 -0.23; Ru(s) -1.39 4.38 0.09"}}, "run_times": ["a search for a fragment's poses with the learned potential PET-MAD (68 atoms): 399 s on 16 vCPUs (AMD EPYC).", "a search for a step's saddles with the learned potential PET-MAD (68 atoms): 430 s on 16 vCPUs (AMD EPYC).", "rev-vdW-DF2 search for a saddle and its ends in our DFT code, with the learned potential PET-MAD choosing the steps (68 atoms): 295 s on 16 vCPUs (AMD EPYC).", "rev-vdW-DF2 relaxation of a slab in our DFT code (56 atoms): 27 s on 16 vCPUs (AMD EPYC).", "rev-vdW-DF2 single point on a slab in our DFT code, with a search for lower electronic states, 3 runs (56 to 68 atoms): 19 to 243 s each on 16 vCPUs (AMD EPYC).", "r²SCAN+rVV10 single point on a slab in our DFT code, with a search for lower electronic states, 2 runs (56 to 68 atoms): 105 to 134 s each on 16 vCPUs (AMD EPYC).", "optB88-vdW single point on a slab in our DFT code, with a search for lower electronic states, 2 runs (56 to 68 atoms): 45 to 93 s each on 16 vCPUs (AMD EPYC, Intel Xeon).", "RPBE single point on a slab in our DFT code, with a search for lower electronic states, 2 runs (56 to 68 atoms): 31 to 65 s each on 16 vCPUs (AMD EPYC, Intel Xeon).", "searches for saddles and their ends with a learned potential, and not DFT (68 atoms): 28 s on one shared H100.", "rev-vdW-DF2 force constants of an adsorbate by finite differences in our DFT code, 2 runs (68 atoms): 358 to 556 s each on 16 vCPUs (AMD EPYC, Intel Xeon)."]}